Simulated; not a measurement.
{"formula": "Ca2ThNpN4", "space_group": "P2/m", "property": "refractive index and optical absorption", "method": {"name": "r²SCAN by independent particles, moved to HSE06's gap, without excitons, local fields, phonons or spin–orbit coupling", "program": "dft", "known_error": "We have no test on magnets, and in our tests on 54 other crystals with direct gaps over 1.2 eV, it missed the refractive index measured below the gap by 3% on average."}, "notes": ["Spin–orbit coupling, which is left out, splits a partly filled f shell, and may change the gap and this spectrum markedly.", "The onsets share the error of HSE06's gap. We have no test on such magnets, and in our tests on four magnetic dioxides of actinides HSE06 missed the measured gap by 0.3 eV on average.", "The remaining notes are on the crystal's structure and ground state.", "A partly filled 5f shell has several states in r²SCAN, and a calculation can end in one that is up to 0.1 eV per atom above the lowest, with another gap and another ranking of the magnetic orders.", "The ground state's moments on neptunium are the spins alone, without the orbital moments that spin–orbit coupling brings. The real moments on neptunium, and their order, may be quite different, or they may vanish.", "r²SCAN puts the filled 5f levels of neptunium too high and the empty ones too low, so the real gap may be much wider than r²SCAN's. Spin–orbit coupling, which is left out, splits the 5f bands of neptunium, and may change the band gap markedly.", "r²SCAN can choose the wrong magnetic order, or give one to a crystal that really has none."], "caution": "Some of these results are doubtful; see the notes after them.", "values": {"refractive_index_at_long_wavelengths": 2.77, "electronic_permittivity": 7.68, "refractive_index_at_589_nm": 2.91, "refractive_index_at_589_nm_by_polarisation": {"at 3° from a": 2.69, "nearly perpendicular to the ab plane": 2.86, "along b": 3.19}, "birefringence_at_long_wavelengths": 0.369, "birefringence_at_589_nm": 0.495, "abbe_number": null, "onset_of_direct_absorption_at_1_per_μm_eV": 1.18, "onset_above_band_gap_eV": 0.01, "onset_of_direct_absorption_at_10_per_μm_eV": 1.88, "direct_absorption_at_589_nm_per_μm": 13, "efficiency_of_an_ideal_solar_cell_0.5_μm_thick_by_direct_absorption_percent": 32.7}, "structure": {"cell": {"a": 6.112, "b": 3.598, "c": 6.222, "beta": 109.9}, "sites": [["Ca", "1a", 0, 0, 0], ["Ca", "1f", 0, 0.5, 0.5], ["Th", "1e", 0.5, 0.5, 0], ["Np", "1g", 0.5, 0, 0.5], ["N", "2m", 0.2769, 0, 0.7515], ["N", "2n", 0.2789, 0.5, 0.2677]], "relaxed_in": "r²SCAN", "starting_structure": "a calculated one from the Alexandria database"}, "ground_state": {"method": "r²SCAN", "program": "dft", "energy_above_hull_meV_per_atom": 26, "magnetic_order": "antiferromagnetic", "kind_of_order_is_decided_in_this_method": false}, "notes_on_the_results": {"notes": ["Every transition is moved up by 0.85 eV, which makes the least direct gap 1.17 eV, as in HSE06. That is also its band gap.", "The transition across r²SCAN's least direct gap is weak: its Kane energy 2|p|²/m is 0.34 eV, as a mean over polarisations. The first transition at that point whose mean Kane energy is 1 eV or more lies 2.11 eV higher.", "Some polarisation reaches 1 per μm at 1.17 eV, and at 1.63 eV all of them do, a spread of 0.47 eV. The first polarisation lies at 4° from c and the last nearly perpendicular to the bc plane, 90° apart.", "Up to 8 eV, the mean ε₂, smoothed by 0.1 eV, has peaks of 3.6 at 2.2 eV, 4.8 at 4.1 eV and 6.0 at 6.0 eV.", "Light of 589 nm lies above the direct gap, so the index there is the real part of a complex one, which we haven't tested and which can change fast with the wavelength. The mean index doesn't rise from 656 nm to 486, where it is 2.90 and 2.52, so it has no Abbe number.", "Sunlight (AM1.5G) offers 41.6 mA/cm² above the band gap of 1.17 eV, of which a film 500 nm thick on a mirror, with no reflection at its front, absorbs 40.7. With only the radiative loss of a perfect absorber with that gap, a film's efficiency would be 32.7%. That is as uncertain as the absorption near the edge.", "The shift exceeds the gap that it corrects, so the strength of the absorption near the edge is uncertain. Where that absorption is strong, the index is uncertain too, even at long wavelengths. In a magnet one shift for all transitions is crude, and those within an ion's own shell, which colour many such crystals, are missing. With Np, spin–orbit coupling could lower the edge by anything from almost nothing to about 1.2 eV, and no value from this spectrum is corrected for that. If p, d or f levels of Np form a band edge, spin–orbit coupling mixes them, which can brighten a weak or forbidden transition, though not one that parity forbids, and can shrink the spread between polarisations. r²SCAN misplaces the f levels of Np, so the transitions from or to them are unreliable.", "The remaining notes are on the crystal's structure and ground state.", "The magnetic order is undecided, since the lowest states are too close to rank with confidence.", "The gap depends on the order: in r²SCAN and on the same k-points, another state, with a net moment of 3.0 μB per formula unit, has a gap that is 0.15 eV narrower."]}, "run_times": {"this_property": ["HSE06 single point with band energies, 2 runs (16 atoms, 30 k-points, bands at 7 k-points, spin-polarised): 14 to 17 min each on 16 vCPUs (Intel Xeon).", "PBEsol+U single point, 2 runs (16 atoms, 8 k-points, spin-polarised): 16 to 50 s each on 4 vCPUs (Intel Xeon).", "PBEsol+U search for the lowest filling of the orbitals (16 atoms, 8 k-points, spin-polarised, light settings): 3.2 min on 4 vCPUs (Intel Xeon).", "r²SCAN single point with independent-particle optics, 2 runs (16 atoms, 162 k-points, spin-polarised): 4.9 min (1 k-point for the optics, 88 empty bands) and 29 min (121 empty bands, k·p interpolation between the k-points) on 16 vCPUs (Intel Xeon).", "Together these used 18 vCPU-hours."]}}